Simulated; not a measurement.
{"film": "amorphous InGaZnO₄", "defect": "one added H", "method": "Plane-wave PAW DFT in VASP 6.6.1, with the potentials In_d, Ga_d_GW, Zn, O and H, at 450 eV, in a periodic amorphous cell of about 72 metal atoms, made self-consistent at the one k-point (¼, ¼, ¼). Each run begins with a rough one in PBEsol, which in a charged cell gives a BRMIX warning, as it starts from neutral atoms. Every run is a single point at a structure that r²SCAN relaxed in our DFT code, in a cell that a learned potential had quenched. A defect's structure is a minimum from a search about one site. It needn't be the lowest there, nor its charge the stable one. The cell has one defect for about 100 O, and a uniform background cancels any charge. Its O are matched to the perfect film's by the least movement, which also names any vacant site, and a distance from the defect is from the nearest of that site and its H. The O K edge is the absorption of X-rays by one O's 1s electron, in the dipole approximation, as the mean of three polarisations. The cell is made self-consistent, without spin, with a whole 1s electron or half of one taken from that O and from the cell, in the meta-GGA r²SCAN or LAK. With that density held, the empty levels are found at four special k-points. A line's energy is its level, plus the cost in total energy of the whole hole in the same functional, plus one constant for each method, which puts crystalline ZnO's highest peak at 537.6 eV, the median of seven published spectra, which span 1.1 eV. Lines are Gaussians, 1 eV wide at half height, and there are no vibrations or excitations of a second electron. Everything is for 528 to 548 eV. The edge is where the cross-section first reaches 0.25 Mb, the mean energy is weighted by it, and a peak is a maximum that stands out by 3% of the highest. An initial-state shift is the depth of r²SCAN's 1s level with no hole, less the mean in the perfect cell. For that, the levels of the half of the atoms that lie furthest from the defect are aligned with the perfect cell's. The O is the hydroxyl's, or at a vacancy the one within 4 Å whose level the vacancy changes most, up or down. It's compared with the O at the same site of the perfect film. A film's spectrum would be the mean over all its O. The initial-state shifts aren't corrected for the charged defect's periodic images or background. In, Ga and Zn count as bonded to O within 2.65, 2.35 and 2.5 Å, and to H within 2.45, 2.2 and 2.25, and H to O within 1.3.", "film's_making": "The film is modelled by 8 cubic, periodic and stoichiometric cells of 168 atoms, with no surface and no hydrogen of their own. A learned potential cooled each from a melt, at 10 K/ps from 1,900 to 700 K, at no pressure. r²SCAN relaxed the cells to zero pressure, though a cube keeps a shear stress of about 1 GPa, and aged them: it put a vacancy (neutral, and +2) or a proton at each O, or a hydride beside each metal atom, relaxed, undid that and relaxed again, and kept any form that was over 0.04 eV lower with no O–O or metal–metal bond. A wider search can still find lower ones. A sputtered or ALD film isn't made so, and its structure may differ.", "known_errors": "At three sites in r²SCAN with a whole hole, a 3×3×3 mesh in place of the four k-points changed the cross-section by 1% on average, and moved the edge and peaks by at most 0.1 eV, though a faint peak can come or go. No larger cell was tried, and no second code has repeated a spectrum.", "lab_check": "Six measured peaks of crystalline β-Ga₂O₃, In₂O₃ and Mg(OH)₂ were compared with our nearest ones. On the scale that we had fixed beforehand, from the highest peaks of ZnO and MgO, r²SCAN's with a whole hole were 1.0 eV off on average, or 30% of the peaks' spacing, which misses our bar of 15%. That matched different peaks of MgO, so after seeing the spectra we set the scale here on ZnO alone. On it the miss is 0.5 eV (15%) with a whole hole in either functional, which is no fresh test. Half a hole does as well on the oxides, but gives no separate first peak in the hydroxide. The heights weren't checked, and we found no measured spectrum of a film like these or of a defect.", "series": "O K edges: added H atoms in amorphous InGaZnO₄", "cell": {"name": "cell 5, site 152", "atoms_with_no_defect": "In24 Ga24 Zn24 O96", "side_Å": 12.84, "film's_density_g/cm³": 5.84}, "charge": "+1", "hydrogen_is": "a hydroxyl", "atoms_within_4_Å_of_the_defect_or_described_below,_by_their_numbers_in_this_cell,_xyz_in_Å": "H 168: 0.00 0.00 0.00; O 86: 0.02 -0.60 -0.78; O 149: 0.96 0.63 1.44; Zn 71: 2.00 -0.98 0.31; O 152: -1.56 1.63 -0.24; Ga 39: -1.47 -1.75 -0.43; In 6: -0.56 1.08 -2.09; O 146: -1.99 -0.83 1.12; In 11: -0.33 -0.77 2.47; Zn 63: -0.55 2.27 1.39; O 79: 0.94 -2.16 1.52; Ga 24: -3.19 0.78 0.24; O 139: -1.20 1.21 3.02; O 80: 2.83 -1.61 -1.35; O 155: -3.01 -1.36 -1.38; O 114: -1.15 -0.64 -3.40; O 84: 1.18 0.89 -3.34; O 140: -1.13 -3.50 -0.25; Ga 35: 2.12 1.15 2.81; Zn 69: 2.60 -0.30 -2.75; O 122: 0.43 3.15 -2.11; O 82: 3.20 2.04 -0.90", "about_this_form": ["A wider search in r²SCAN has since found a lower form at this site and charge."], "O": "atom 86", "is": "a hydroxyl's O", "neighbours_(and_how_many_O_each_metal_has)": "Ga at 1.92 Å (4 O), In at 2.21 Å (6 O), Zn at 2.29 Å (5 O); H at 0.982 Å", "from_the_defect_Å": 0.98, "in_the_perfect_film": "Ga at 1.82 Å (4 O), Zn at 2.02 Å (5 O), In at 2.10 Å (6 O)", "moved_from_there_Å": 0.19, "initial-state_shift_in_r²SCAN_eV": 1.36, "of_which_the_change_from_the_perfect_film_eV": 1.72, "absorption_in_the_perfect_film": {"cross-section_in_Mb_at_every_0.5_eV_from_528_eV": {"r²SCAN, whole hole": "0.00 0.00 0.00 0.00 0.00 0.02 0.08 0.18 0.33 0.57 0.84 1.00 0.97 0.92 0.87 0.71 0.55 0.48 0.47 0.52 0.61 0.77 0.88 0.80 0.69 0.61 0.57 0.51 0.46 0.47 0.51 0.47 0.38 0.32 0.30 0.30 0.30 0.30 0.32 0.32 0.32", "r²SCAN, half a hole": "0.00 0.00 0.00 0.00 0.02 0.05 0.11 0.19 0.31 0.50 0.70 0.81 0.94 1.17 1.10 0.81 0.63 0.58 0.57 0.59 0.70 0.91 1.00 0.95 0.85 0.81 0.73 0.63 0.61 0.68 0.67 0.56 0.46 0.41 0.39 0.36 0.35 0.36 0.36 0.35 0.36", "LAK, whole hole": "0.00 0.00 0.00 0.00 0.01 0.03 0.09 0.20 0.37 0.60 0.84 0.96 0.95 0.90 0.84 0.67 0.52 0.46 0.46 0.52 0.61 0.76 0.84 0.75 0.66 0.59 0.55 0.49 0.46 0.46 0.50 0.46 0.38 0.31 0.29 0.29 0.29 0.30 0.32 0.32 0.31"}, "peaks_in_eV_(and_Mb)": {"r²SCAN, whole hole": "533.6 (1.01), 539.0 (0.88), 543.0 (0.51)", "r²SCAN, half a hole": "534.6 (1.19), 539.0 (1.00), 542.7 (0.69)", "LAK, whole hole": "533.6 (0.97), 538.9 (0.84), 543.0 (0.50)"}, "edge_eV": {"r²SCAN, whole hole": 531.76, "r²SCAN, half a hole": 531.77, "LAK, whole hole": 531.67}, "mean_energy_eV": {"r²SCAN, whole hole": 538.51, "r²SCAN, half a hole": 538.82, "LAK, whole hole": 538.48}}, "absorption_with_the_defect": {"cross-section_in_Mb_at_every_0.5_eV_from_528_eV": {"r²SCAN, whole hole": "0.00 0.00 0.00 0.00 0.00 0.00 0.00 0.00 0.00 0.01 0.04 0.13 0.29 0.55 0.88 1.13 1.26 1.33 1.30 1.13 0.94 0.81 0.83 0.92 0.95 0.93 0.85 0.68 0.53 0.48 0.47 0.43 0.39 0.37 0.35 0.33 0.31 0.29 0.30 0.31 0.33", "r²SCAN, half a hole": "0.00 0.00 0.00 0.00 0.00 0.00 0.00 0.00 0.01 0.02 0.07 0.14 0.24 0.41 0.64 0.85 0.99 1.10 1.05 0.90 0.83 0.83 0.97 1.20 1.34 1.33 1.23 1.02 0.84 0.76 0.70 0.61 0.55 0.52 0.47 0.40 0.37 0.36 0.37 0.38 0.39", "LAK, whole hole": "0.00 0.00 0.00 0.00 0.00 0.00 0.00 0.00 0.00 0.01 0.04 0.12 0.28 0.51 0.81 1.07 1.24 1.38 1.34 1.16 0.94 0.80 0.78 0.87 0.92 0.91 0.84 0.66 0.52 0.45 0.45 0.43 0.39 0.37 0.35 0.34 0.32 0.31 0.30 0.31 0.32"}, "peaks_in_eV_(and_Mb)": {"r²SCAN, whole hole": "536.6 (1.34), 539.9 (0.95)", "r²SCAN, half a hole": "536.6 (1.10), 540.2 (1.35)", "LAK, whole hole": "536.6 (1.39), 540.1 (0.93)"}, "edge_eV": {"r²SCAN, whole hole": 533.89, "r²SCAN, half a hole": 534.05, "LAK, whole hole": 533.93}, "mean_energy_eV": {"r²SCAN, whole hole": 539.37, "r²SCAN, half a hole": 540.09, "LAK, whole hole": 539.4}}, "change_from_the_perfect_film_eV": {"edge": {"r²SCAN, whole hole": 2.14, "r²SCAN, half a hole": 2.28, "LAK, whole hole": 2.26}, "mean energy": {"r²SCAN, whole hole": 0.85, "r²SCAN, half a hole": 1.27, "LAK, whole hole": 0.92}}, "run_times": ["r²SCAN ground state, with core levels and field gradients, in VASP, 2 runs (168 to 169 atoms): 502 to 658 s each on 16 vCPUs (AMD EPYC, Intel Xeon).", "r²SCAN single point with a core hole, and its absorption at that density, in VASP, 2 runs (168 to 169 atoms): 1,575 to 2,251 s each on 16 vCPUs (AMD EPYC, Intel Xeon).", "r²SCAN single point with half a core hole, and its absorption at that density, in VASP, 2 runs (168 to 169 atoms): 1,674 to 1,888 s each on 16 vCPUs (AMD EPYC, Intel Xeon).", "LAK single point with a core hole, and its absorption at that density, in VASP, 2 runs (168 to 169 atoms): 2,063 to 2,352 s each on 16 vCPUs (AMD EPYC, Intel Xeon).", "LAK ground state, with core levels and field gradients, in VASP, 2 runs (168 to 169 atoms): 606 to 1,031 s each on 16 vCPUs (AMD EPYC, Intel Xeon)."]}